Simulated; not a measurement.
{"series": "Core levels after a step on Si(100)-(2×1), with one H on each dimer atom: M(C₅H₅)₂ binds at Si–H and loses Cp as CpH", "what_changes": "the central atom M", "about": "These values are gathered from the members' own records, and the series may have further members that aren't given here. A pair of members is compared in the methods that have both. The methods disagree on it if two put it in opposite orders, each by more than any stated margin, and it's otherwise too close to tell if one is within that margin. Signs are counted likewise. A percentage is null where the mean size is within the margin. Agreement between methods doesn't show that they're right.", "quantities": [{"quantity": "C 1s binding energy from the clean face's vacuum level, in eV", "methods_and_checks": ["Plane-wave PAW DFT in VASP 6.6.1, as the difference of total energies with and without a core hole, corrected on a surface for the hole's periodic images. Each functional takes the same structure, which r²SCAN+rVV10 in our DFT code relaxed, mostly from a learned potential's proposal. Each element's binding energies are tied to one measured line, so the functionals' agreement on their size shows little, and it's their changes between members that test them. The runs have a frozen core, and on our test molecules r²SCAN's 2p shifts of Al, Si, P and S were on average 6 to 7% larger than all-electron PySCF's, by up to 0.6 eV, and some metals' were off by as large a share or more. A small shift whose initial- and final-state parts nearly cancel can be off by a larger one. A member with unlike atoms of an element gives the sort that its note names. Unless the quantity names an element, that atom can be of another element from one member to the next, as the one that binds comes first. Outside metals each face has its own zero, its vacuum level, so a change of binding energy between faces includes that of their potentials, and spectra wouldn't show it as it stands. Members can differ in their site and coverage, and their own records have the known errors."], "members": [{"member": "Co", "note": "1s of C in C5H5Co, bonded to H, 2 C and Co; its own record has a doubt; its sort is unchecked against measurements. Its energy was slow to settle, probably as electrons drifted into a level that the hole pulls down, so every functional's value may include some or all of that transfer.", "r²SCAN": 289.4, "HSE06": 289.37, "PBEsol": 289.41}, {"member": "Mg", "note": "1s of C in C5H5Mg, bonded to H, 2 C and Mg; its sort is unchecked against measurements", "r²SCAN": 289.54, "HSE06": 289.57, "PBEsol": 289.56}, {"member": "Mn", "note": "1s of C in C5H5Mn, bonded to H, 2 C and Mn; its sort is unchecked against measurements", "r²SCAN": 289.68}, {"member": "Ni", "note": "1s of C in C5H5Ni, bonded to H, 2 C and Ni; its own record has a doubt; its sort is unchecked against measurements. Its energy was slow to settle, probably as electrons drifted into a level that the hole pulls down, so every functional's value may include some or all of that transfer.", "r²SCAN": 289.19, "HSE06": 289.24, "PBEsol": 289.24}, {"member": "Ru", "note": "1s of C in C5H5Ru, bonded to H, 2 C and Ru; its own record has a doubt; its sort is unchecked against measurements. Its energy was slow to settle, probably as electrons drifted into a level that the hole pulls down, so every functional's value may include some or all of that transfer.", "HSE06": 289.86}]}, {"quantity": "shift from the substrate's own line, of a surface atom that the species has changed, in eV", "methods_and_checks": ["Plane-wave PAW DFT in VASP 6.6.1, as the difference of total energies with and without a core hole, corrected on a surface for the hole's periodic images. Each functional takes the same structure, which r²SCAN+rVV10 in our DFT code relaxed, mostly from a learned potential's proposal. Each element's binding energies are tied to one measured line, so the functionals' agreement on their size shows little, and it's their changes between members that test them. The runs have a frozen core, and on our test molecules r²SCAN's 2p shifts of Al, Si, P and S were on average 6 to 7% larger than all-electron PySCF's, by up to 0.6 eV, and some metals' were off by as large a share or more. A small shift whose initial- and final-state parts nearly cancel can be off by a larger one. A member with unlike atoms of an element gives the sort that its note names. Unless the quantity names an element, that atom can be of another element from one member to the next, as the one that binds comes first. Outside metals each face has its own zero, its vacuum level, so a change of binding energy between faces includes that of their potentials, and spectra wouldn't show it as it stands. Members can differ in their site and coverage, and their own records have the known errors."], "members": [{"member": "Co", "note": "2p3/2 of surface Si bonded to 3 Si, and to Co of the species; its sort is unchecked against measurements", "r²SCAN": -0.21, "HSE06": -0.23, "PBEsol": -0.17}, {"member": "Mg", "note": "2p3/2 of surface Si bonded to 3 Si, and to Mg of the species; its sort is unchecked against measurements", "r²SCAN": -0.28, "HSE06": -0.25, "PBEsol": -0.22}, {"member": "Mn", "note": "2p3/2 of surface Si bonded to 3 Si, and to Mn of the species; its sort is unchecked against measurements", "r²SCAN": -0.28, "HSE06": -0.27, "PBEsol": -0.26}, {"member": "Ni", "note": "2p3/2 of surface Si bonded to 3 Si, and to Ni of the species; its sort is unchecked against measurements", "r²SCAN": 0.02, "HSE06": 0.02, "PBEsol": 0.03}, {"member": "Ru", "note": "2p3/2 of surface Si bonded to H and 2 Si, and to Ru of the species; its sort is unchecked against measurements", "r²SCAN": 0.15, "HSE06": 0.18, "PBEsol": 0.12}], "agreement": {"margin": 0.1, "all methods": {"on_each_member's_sign": {"agree": 4, "disagree": 0, "too_close_to_tell": 1}, "on_each_pair's_order": {"agree": 6, "disagree": 0, "too_close_to_tell": 4}}, "HSE06 against r²SCAN": {"on_each_member's_sign": {"agree": 4, "disagree": 0, "too_close_to_tell": 1}, "on_each_pair's_order": {"agree": 7, "disagree": 0, "too_close_to_tell": 3}, "mean_difference": 0.01, "mean_absolute_difference_as_percent_of_the_mean_size": 9.6, "mean_absolute_difference_in_changes_between_members_as_percent_of_their_mean_size": 11.2}, "PBEsol against r²SCAN": {"on_each_member's_sign": {"agree": 4, "disagree": 0, "too_close_to_tell": 1}, "on_each_pair's_order": {"agree": 6, "disagree": 0, "too_close_to_tell": 4}, "mean_difference": 0.02, "mean_absolute_difference_as_percent_of_the_mean_size": 17.0, "mean_absolute_difference_in_changes_between_members_as_percent_of_their_mean_size": 18.1}}}]}